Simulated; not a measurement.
{"formula": "Sn2IF3", "space_group": "Cmcm", "property": "Bader charges", "method": {"name": "r²SCAN, with Bader's analysis of the density", "program": "our DFT code", "known_error": "In our tests on over 100 crystals, our DFT code's and VASP's mean charges of an element differed by 0.01 e in the median, and by about 0.3 e at most, in perchlorates, where our DFT code's match a calculation with all the electrons."}, "notes": ["A Bader charge is not an oxidation state: in a salt it's usually smaller, and in an alloy it also counts how the atoms share the space.", "Our own script averages the atoms' charges, and gives any maximum of the density on a bond between two like atoms of a non-metal or metalloid to those atoms.", "The values leave out spin–orbit coupling.", "The remaining notes are on the crystal's structure and ground state.", "The gap of a halide in r²SCAN is typically 25 to 35% too narrow, by our tests.", "With spin–orbit coupling a gap in r²SCAN is usually too narrow, so it needn't be nearer the real one than the gap without."], "structure": {"cell": {"a": 4.311, "b": 14.168, "c": 9.055}, "sites": [["Sn", "8f", 0, 0.1416, 0.0382], ["I", "4c", 0, 0.4987, 0.25], ["F", "4c", 0, 0.2077, 0.25], ["F", "8f", 0, 0.2902, 0.5399]], "relaxed_in": "r²SCAN", "starting_structure": "a calculated one from the Materials Project"}, "values": {"mean_charges_e": {"Sn": 1.51, "I": -0.63, "F": -0.79}, "mean_basin_volumes_Å3": {"Sn": 23.3, "I": 46.5, "F": 14.7}}, "ground_state": {"method": "r²SCAN", "program": "our DFT code", "energy_above_hull_meV_per_atom": 0, "magnetic_order": "none"}, "run_times": {"this_property": ["Our DFT code, r²SCAN single point with Bader charges (12 atoms, 144 k-points): 15 s on 4 vCPUs (AMD EPYC)."]}}